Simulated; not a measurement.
{"series": "Ions by the loss of O from Nb(O)Meₙ, in the gas", "what_changes": "the number of Me ligands, n", "about": "These values are gathered from the members' own records, and the series may have further members that aren't given here. A pair of members is compared in the methods that have both. The methods disagree on it if two put it in opposite orders, each by more than any stated margin, and it's otherwise too close to tell if one is within that margin. Signs are counted likewise. A percentage is null where the mean size is within the margin. Agreement between methods doesn't show that they're right.", "quantities": [{"quantity": "the threshold at 0 K of dissociative attachment, with the electron on what is lost, in eV", "methods_and_checks": ["A threshold is the least energy that an electron has to bring for the parts at rest, with no barrier or resonance calculated, and a negative one means that the step gives out energy. Single points in PySCF, in a triple-zeta basis with diffuse functions (quadruple zeta for CCSD(T)), on ωB97X-D3(BJ) structures, with a shared spin–orbit shift and, unless the value is vertical, zero-point energy. A member may never have been made. Each ion has the lowest form that any start reached. Other isomers weren't searched for, and may lie lower. Thresholds of attachment aren't checked against measurements."], "members": [{"member": "e⁻ + NbO → Nb + O⁻", "note": "ωB97M-V is 0.45 eV from CCSD(T) for this value, so the main value is unsure.", "ωB97M-V": 5.91, "PBE0-D3(BJ)": 5.96, "r²SCAN-D4": 6.04, "B2GP-PLYP-D3(BJ)": 6.42, "CCSD(T)": 6.36}, {"member": "e⁻ + Nb(O)Me → NbMe + O⁻", "note": "ωB97M-V is 0.36 eV from CCSD(T) for this value, so the main value is unsure.", "ωB97M-V": 6.01, "PBE0-D3(BJ)": 5.98, "r²SCAN-D4": 6.13, "B2GP-PLYP-D3(BJ)": 6.43, "CCSD(T)": 6.36}, {"member": "e⁻ + Nb(O)Me2 → NbMe2 + O⁻", "ωB97M-V": 6.19, "PBE0-D3(BJ)": 6.17, "r²SCAN-D4": 6.35, "B2GP-PLYP-D3(BJ)": 6.59, "CCSD(T)": 6.53}, {"member": "e⁻ + Nb(O)Me3 → NbMe3 + O⁻", "note": "ωB97M-V is 0.37 eV from CCSD(T) for this value, so the main value is unsure.", "ωB97M-V": 6.49, "PBE0-D3(BJ)": 6.48, "r²SCAN-D4": 6.67, "B2GP-PLYP-D3(BJ)": 6.92, "CCSD(T)": 6.85}], "agreement": {"margin": 0.05, "all methods": {"on_each_member's_sign": {"agree": 4, "disagree": 0}, "on_each_pair's_order": {"agree": 5, "disagree": 0, "too_close_to_tell": 1}}, "PBE0-D3(BJ) against ωB97M-V": {"on_each_member's_sign": {"agree": 4, "disagree": 0}, "on_each_pair's_order": {"agree": 5, "disagree": 0, "too_close_to_tell": 1}, "mean_difference": -0.0025, "mean_absolute_difference_as_percent_of_the_mean_size": 0.4, "mean_absolute_difference_in_changes_between_members_as_percent_of_their_mean_size": 13.0}, "r²SCAN-D4 against ωB97M-V": {"on_each_member's_sign": {"agree": 4, "disagree": 0}, "on_each_pair's_order": {"agree": 6, "disagree": 0}, "mean_difference": 0.147, "mean_absolute_difference_as_percent_of_the_mean_size": 2.4, "mean_absolute_difference_in_changes_between_members_as_percent_of_their_mean_size": 10.9}, "B2GP-PLYP-D3(BJ) against ωB97M-V": {"on_each_member's_sign": {"agree": 4, "disagree": 0}, "on_each_pair's_order": {"agree": 5, "disagree": 0, "too_close_to_tell": 1}, "mean_difference": 0.44, "mean_absolute_difference_as_percent_of_the_mean_size": 7.2, "mean_absolute_difference_in_changes_between_members_as_percent_of_their_mean_size": 17.7}, "CCSD(T) against ωB97M-V": {"on_each_member's_sign": {"agree": 4, "disagree": 0}, "on_each_pair's_order": {"agree": 5, "disagree": 0, "too_close_to_tell": 1}, "mean_difference": 0.375, "mean_absolute_difference_as_percent_of_the_mean_size": 6.1, "mean_absolute_difference_in_changes_between_members_as_percent_of_their_mean_size": 17.7}}}, {"quantity": "the threshold at 0 K of dissociative ionisation, in eV", "methods_and_checks": ["A threshold is the least energy that an electron has to bring for the parts at rest, with no barrier or resonance calculated, and a negative one means that the step gives out energy. Single points in PySCF, in a triple-zeta basis with diffuse functions (quadruple zeta for CCSD(T)), on ωB97X-D3(BJ) structures, with a shared spin–orbit shift and, unless the value is vertical, zero-point energy. A member may never have been made. Each ion has the lowest form that any start reached. Other isomers weren't searched for, and may lie lower. The check that follows covers only the members that are marked as within it. On 16 measured thresholds of dissociative ionisation (of halomethanes, three hydrides and three carbonyls), ωB97M-V is off by a mean of 0.25 eV (2.1%), which passes the limit of 3% that was set beforehand, as do its trends."], "members": [{"member": "e⁻ + NbO → Nb⁺ + O + 2 e⁻", "note": "ωB97M-V is 0.55 eV from CCSD(T) for this value, so the main value is unsure. CCSD(T) is unsure, since its triples move it by 0.77 eV for this value. Its own record has more doubts.", "ωB97M-V": 13.96, "PBE0-D3(BJ)": 14.2, "r²SCAN-D4": 14.6, "B2GP-PLYP-D3(BJ)": 14.46, "CCSD(T)": 14.51}, {"member": "e⁻ + Nb(O)Me → NbMe⁺ + O + 2 e⁻", "note": "ωB97M-V is 0.37 eV from CCSD(T) for this value, so the main value is unsure. CCSD(T) is unsure, since its triples move it by 0.69 eV for this value.", "ωB97M-V": 14.08, "PBE0-D3(BJ)": 14.11, "r²SCAN-D4": 14.41, "B2GP-PLYP-D3(BJ)": 14.43, "CCSD(T)": 14.45}, {"member": "e⁻ + Nb(O)Me2 → NbMe2⁺ + O + 2 e⁻", "note": "CCSD(T) is unsure, since its triples move it by 0.64 eV for this value.", "ωB97M-V": 14.3, "PBE0-D3(BJ)": 14.2, "r²SCAN-D4": 14.47, "B2GP-PLYP-D3(BJ)": 14.55, "CCSD(T)": 14.62}, {"member": "e⁻ + Nb(O)Me3 → NbMe3⁺ + O + 2 e⁻", "ωB97M-V": 14.36, "PBE0-D3(BJ)": 14.21, "r²SCAN-D4": 14.44, "B2GP-PLYP-D3(BJ)": 14.62, "CCSD(T)": 14.69}], "agreement": {"margin": 0.05, "all methods": {"on_each_member's_sign": {"agree": 4, "disagree": 0}, "on_each_pair's_order": {"agree": 1, "disagree": 3, "too_close_to_tell": 2}}, "PBE0-D3(BJ) against ωB97M-V": {"on_each_member's_sign": {"agree": 4, "disagree": 0}, "on_each_pair's_order": {"agree": 2, "disagree": 1, "too_close_to_tell": 3}, "mean_difference": 0.005, "mean_absolute_difference_as_percent_of_the_mean_size": 0.9, "mean_absolute_difference_in_changes_between_members_as_percent_of_their_mean_size": 91.5}, "r²SCAN-D4 against ωB97M-V": {"on_each_member's_sign": {"agree": 4, "disagree": 0}, "on_each_pair's_order": {"agree": 1, "disagree": 3, "too_close_to_tell": 2}, "mean_difference": 0.305, "mean_absolute_difference_as_percent_of_the_mean_size": 2.2, "mean_absolute_difference_in_changes_between_members_as_percent_of_their_mean_size": 129.6}, "B2GP-PLYP-D3(BJ) against ωB97M-V": {"on_each_member's_sign": {"agree": 4, "disagree": 0}, "on_each_pair's_order": {"agree": 5, "disagree": 0, "too_close_to_tell": 1}, "mean_difference": 0.34, "mean_absolute_difference_as_percent_of_the_mean_size": 2.4, "mean_absolute_difference_in_changes_between_members_as_percent_of_their_mean_size": 59.2}, "CCSD(T) against ωB97M-V": {"on_each_member's_sign": {"agree": 4, "disagree": 0}, "on_each_pair's_order": {"agree": 5, "disagree": 1}, "mean_difference": 0.392, "mean_absolute_difference_as_percent_of_the_mean_size": 2.8, "mean_absolute_difference_in_changes_between_members_as_percent_of_their_mean_size": 51.4}}}, {"quantity": "the threshold at 0 K of dissociative attachment, with the electron on what remains, in eV", "methods_and_checks": ["A threshold is the least energy that an electron has to bring for the parts at rest, with no barrier or resonance calculated, and a negative one means that the step gives out energy. Single points in PySCF, in a triple-zeta basis with diffuse functions (quadruple zeta for CCSD(T)), on ωB97X-D3(BJ) structures, with a shared spin–orbit shift and, unless the value is vertical, zero-point energy. A member may never have been made. Each ion has the lowest form that any start reached. Other isomers weren't searched for, and may lie lower. Thresholds of attachment aren't checked against measurements."], "members": [{"member": "e⁻ + NbO → Nb⁻ + O", "note": "One determinant may give only part of the spin–orbit lowering of the free Nb⁻, so thresholds that produce it may be too high.", "ωB97M-V": 6.67, "PBE0-D3(BJ)": 6.84, "r²SCAN-D4": 7.06, "B2GP-PLYP-D3(BJ)": 7.12, "CCSD(T)": 6.9}, {"member": "e⁻ + Nb(O)Me → NbMe⁻ + O", "note": "The methods disagree on the spin of NbMe⁻: the sextet is lower in PBE0-D3(BJ) and r²SCAN-D4, by up to 0.17 eV. The relaxed NbMe⁻ is taken as the quartet in every method. In the reference determinant of B2GP-PLYP-D3(BJ), NbMe⁻ is a mixture of spins (⟨S²⟩ is 4.17, against 3.75 for a pure quartet), which makes B2GP-PLYP-D3(BJ) less sure.", "ωB97M-V": 6.8, "PBE0-D3(BJ)": 6.86, "r²SCAN-D4": 7.12, "B2GP-PLYP-D3(BJ)": 7.22, "CCSD(T)": 6.95}, {"member": "e⁻ + Nb(O)Me2 → NbMe2⁻ + O", "note": "The triplet of NbMe2⁻ lies too close to its quintet to be sure of its spin.", "ωB97M-V": 7.08, "PBE0-D3(BJ)": 6.88, "r²SCAN-D4": 7.14, "B2GP-PLYP-D3(BJ)": 7.43, "CCSD(T)": 7.27}, {"member": "e⁻ + Nb(O)Me3 → NbMe3⁻ + O", "note": "CCSD(T) is unsure, since its triples move it by 0.62 eV for this value.", "ωB97M-V": 7.25, "PBE0-D3(BJ)": 7.13, "r²SCAN-D4": 7.42, "B2GP-PLYP-D3(BJ)": 7.63, "CCSD(T)": 7.48}], "agreement": {"margin": 0.05, "all methods": {"on_each_member's_sign": {"agree": 4, "disagree": 0}, "on_each_pair's_order": {"agree": 3, "disagree": 0, "too_close_to_tell": 3}}, "PBE0-D3(BJ) against ωB97M-V": {"on_each_member's_sign": {"agree": 4, "disagree": 0}, "on_each_pair's_order": {"agree": 3, "disagree": 0, "too_close_to_tell": 3}, "mean_difference": -0.0225, "mean_absolute_difference_as_percent_of_the_mean_size": 2.0, "mean_absolute_difference_in_changes_between_members_as_percent_of_their_mean_size": 63.9}, "r²SCAN-D4 against ωB97M-V": {"on_each_member's_sign": {"agree": 4, "disagree": 0}, "on_each_pair's_order": {"agree": 5, "disagree": 0, "too_close_to_tell": 1}, "mean_difference": 0.235, "mean_absolute_difference_as_percent_of_the_mean_size": 3.4, "mean_absolute_difference_in_changes_between_members_as_percent_of_their_mean_size": 56.4}, "B2GP-PLYP-D3(BJ) against ωB97M-V": {"on_each_member's_sign": {"agree": 4, "disagree": 0}, "on_each_pair's_order": {"agree": 6, "disagree": 0}, "mean_difference": 0.4, "mean_absolute_difference_as_percent_of_the_mean_size": 5.8, "mean_absolute_difference_in_changes_between_members_as_percent_of_their_mean_size": 16.8}, "CCSD(T) against ωB97M-V": {"on_each_member's_sign": {"agree": 4, "disagree": 0}, "on_each_pair's_order": {"agree": 5, "disagree": 0, "too_close_to_tell": 1}, "mean_difference": 0.2, "mean_absolute_difference_as_percent_of_the_mean_size": 2.9, "mean_absolute_difference_in_changes_between_members_as_percent_of_their_mean_size": 13.9}}}]}